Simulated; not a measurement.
{"title": "O₃ breaking its O–O bond, on bare diamond(100), with symmetric dimers (2×1)", "sort": "an etchant's dissociation", "process": "chemical etching, by neutral molecules or atoms in a vacuum, with no ions, light or solvent", "equation": "the surface + O₃(g) → O (on 1 C) + O₂ (on 1 C)", "notation": "A star marks an atom that is bound to the rest of the solid, a dot a dangling bond, and (g) one molecule or atom in the gas.", "surface": "bare diamond(100), with symmetric dimers (2×1).", "molecules": ["O₃, ozone"], "series": [{"series": "A molecule breaks one of its bonds on a bare surface (the surface: bare diamond(100), with symmetric dimers (2×1))", "what_changes": "the etchant", "here": "O₃"}, {"series": "A molecule breaks one of its bonds on a bare surface (the etchant: O₃)", "what_changes": "the surface and its site", "here": "bare diamond(100), with symmetric dimers (2×1)"}], "method": {"slab": "The slab was cut from the bulk crystal, with 8 atomic layers and a back of H-ended dimers. The lowest 3 layers and their H are held. For this record DFT relaxed all but the 64 held atoms of the slab's 144 (C₁₂₈H₁₆), in a periodic cell of 10.06 by 10.06 Å at 90° (1.01 nm²) that is 22.5 Å high.", "dft": "Plane-wave PAW DFT, with a cutoff of 540 eV (around which the plane waves fade out), a 2×2 mesh of k-points shifted from Γ by 0.5 and 0.5 of a step, Gaussian smearing of 0.01 eV and a dipole correction. Each gas is one molecule in a box, at the same cutoff. Structures were converged on r²SCAN+rVV10's own forces, to 0.03 eV/Å unless a doubt says otherwise, by our optimiser, in which a learned potential only chooses the next point. Each energy is then a single point with a search for lower electronic states, magnetic ones included. The values in HSE06-D3(BJ), rev-vdW-DF2 and RPBE are such single points on r²SCAN+rVV10's structures, and not those methods' own minima or saddles. RPBE has no dispersion term, so can put a state that dispersion binds, as it does a large adsorbed molecule, far too high.", "search": "Paths were searched with the potential PET-MAD (PET-MAD-S 1.6, learned from r²SCAN without spin), with D3(BJ) added. From 5 choices of reacting atoms it relaxed 80 poses with the bonds half made, tried to climb from 13 of them to saddles, and drove the bonds from 26 other starts, and found 1 path. The choices were of these sorts: with only O drawn to C; with O drawn to C and O to C. One of the lowest paths was then tried in DFT. A lower path, or another reaction altogether, may exist. Any barrier between the gas and the path's start wasn't searched for in DFT. Beside those counts, a second search from 32 new starts, with another learned potential, offered DFT no further path. The lowest product was sought from poses of the whole gas, and then by 573 relaxations in another learned potential, with the fragments set down at random sites or as in like cases' products. DFT relaxed 2 of the forms that those searches gave. The times that are listed leave out those searches' runs on the potentials.", "zero_point_terms": "They are harmonic, from the vibrations of 10 atoms at and around the reacting bonds, with all the others held."}, "known_errors": ["This sort of step hasn't been checked against measurements. Where 17 saddles from the same search were set against experiments, mostly for small molecules on silicon and metals, r²SCAN+rVV10's energy from the gas was off by 0.38 eV on average (70% of their mean size), and too low in 16.", "In a random 44 steps with a whole barrier, a harder search from another seed moved that by a mean 0.04 eV (3%), and lowered no highest saddle by over 0.05 eV, but in two it found only a barrier 0.3 or 0.5 eV (5 or 48%) higher. Of eight with a partial or stray path, it lowered one by 1.05 eV (75% of those barriers' mean). Of 11 with no barrier, it gave a saddle in one. ", "Energies are electronic ones, extrapolated to no smearing, with no zero-point, thermal or entropy terms and no spin–orbit coupling. They hold for this slab and coverage, and the slab's size wasn't varied for this case."], "doubts": ["Some of these results are doubtful; see the notes after them."], "reacting_bonds": {"mechanism_searched": "One O–O bond parts. The halves were drawn towards open atoms of the surface, but are free to end anywhere, or to part further.", "site_and_mechanism": "with O drawn to C and O to C", "bonds_to_break": ["O145–O146"], "pairs_that_the_search_drew_together": ["C113–O145", "C117–O146"]}, "outcome": "No barrier was found along this path. DFT followed it downhill to the reacted state. It starts 0.23 eV below the reactants apart, with the gas's nearest atom 3.1 Å from one of the surface's. The lowest product found with no other bond of the gas parted is O (on 2 C) + O₂ (on 2 C).", "values": [{"quantity": "barrier from the path's start to its end", "definition": "No saddle was found, in r²SCAN+rVV10. The other methods didn't test that.", "eV": {"r²SCAN+rVV10": 0.0}}, {"quantity": "reaction energy", "definition": "The energy of the path's end less that of the reactants apart. It's negative where the step releases energy. The product is the minimum in which this path ends, and may not be the lowest.", "eV": {"r²SCAN+rVV10": -4.75, "HSE06-D3(BJ)": -4.52, "rev-vdW-DF2": -4.31, "RPBE": -3.57}, "agreement": "The slab's 3 methods with dispersion agree on the sign, and span 0.44 eV, or 9% of r²SCAN+rVV10's value. RPBE, without dispersion, has the same sign as r²SCAN+rVV10.", "zero_point_term_to_add_eV": {"r²SCAN+rVV10": 0.08}}, {"quantity": "reaction energy to the lowest product found", "definition": "The energy of the same bond's splitting, to the lowest product of a separate search over sites and conformers, which a learned potential proposed and DFT relaxed. No path to that product was calculated. This case's series take this value. In it O145 is bonded to C117 and C120; O146 is bonded to C123 and O147.", "eV": {"r²SCAN+rVV10": -6.71, "HSE06-D3(BJ)": -6.98, "rev-vdW-DF2": -6.19, "RPBE": -5.44}, "agreement": "The slab's 3 methods with dispersion agree on the sign, and span 0.79 eV, or 12% of r²SCAN+rVV10's value. RPBE, without dispersion, has the same sign as r²SCAN+rVV10."}], "notes": ["rev-vdW-DF2's values are less sure, since the program warned of the path's end (unconfirmed state).", "In rev-vdW-DF2 the atoms' moments differ much from r²SCAN+rVV10's in the surface before the step and the path's end.", "RPBE's values are less sure, since the program warned of the path's end (unconfirmed state).", "In RPBE the atoms' moments differ much from r²SCAN+rVV10's in the surface before the step and the path's end."], "states": {"about": "All of these are r²SCAN+rVV10's, unless a key names another method. An atom's number is its place in the cell, and a bonded neighbour is any atom within about 1.3 times the sum of the covalent radii, which at a saddle can be a mere contact. Energies count from the surface before the step, with any arriving gas far away. Atoms' moments are Hirshfeld's. A slab's gap and edges are those of the whole thin slab at its k-points, surface states and underside included, so they aren't the material's own. Those points omit Γ, so they can overstate even the slab's gap, and serve only to compare states. Where a molecule has no bound empty level, its LUMO is a state of its box. The dipole is the whole cell's, and is positive where its positive end is on top.", "in_order": [{"state": "the surface before the step", "is": "a minimum", "bonded_neighbours_Å": {"C113": "C116 1.40, C102 1.51, C98 1.51", "C117": "C120 1.40, C102 1.51, C106 1.51"}, "bader_charges_e": {"C113": -0.04, "C117": -0.04}, "moments_muB": {"cell": 0.0, "C114": -0.27, "C122": -0.27, "C123": 0.27, "C124": -0.27}, "gap_eV": {"r²SCAN+rVV10": 2.01, "HSE06-D3(BJ)": 2.69}, "band_edges_from_the_vacuum_eV": {"r²SCAN+rVV10": {"highest_filled": -6.03, "lowest_empty": -4.02}, "HSE06-D3(BJ)": {"highest_filled": -6.42, "lowest_empty": -3.72}}, "dipole_e_Å": -1.47}, {"state": "the arriving gas", "is": "a molecule of O₃", "lengths_Å": {"O145–O146": 1.27}, "bonded_neighbours_Å": {"O145": "O146 1.27", "O146": "O147 1.27, O145 1.27"}, "bader_charges_e": {"O145": -0.1, "O146": 0.21}, "moments_muB": {"molecule": 0.0, "O145": -0.34, "O147": 0.34}, "homo_lumo_gap_eV": {"r²SCAN+rVV10": 2.37, "HSE06-D3(BJ)": 4.42}}, {"state": "the path's start", "is": "no minimum, but the point from which DFT's free relaxation began, as the potential's search placed it", "energy_eV": -0.23, "lengths_Å": {"O145–O146": 1.28, "C113–O145": 3.06, "C117–O146": 3.42}}, {"state": "the path's end", "is": "a minimum", "energy_eV": -4.75, "lengths_Å": {"O145–O146": 2.36, "C113–O145": 1.29, "C117–O146": 3.06}, "bonded_neighbours_Å": {"C113": "O145 1.29, C102 1.54, C98 1.56, C116 1.75", "C117": "C120 1.42, C106 1.50, C102 1.50", "O145": "C113 1.29", "O146": "O147 1.32"}, "bader_charges_e": {"C113": 0.8, "C117": 0.0, "O145": -0.9, "O146": -0.12, "sum over the atoms from the gas": -1.5}, "moments_muB": {"cell": 0.0, "O145": -0.44, "C117": 0.37, "O146": 0.34, "C120": -0.28}, "gap_eV": {"r²SCAN+rVV10": 0.72, "HSE06-D3(BJ)": 1.45}, "dipole_e_Å": -1.8, "other_bonds_since_the_reactants": "C116–O147 formed"}]}, "structures": {"about": "Positions in Å of the reacting groups and the atoms that hold them, with the vacuum along +z. The minima and saddles are r²SCAN+rVV10's. The slab is periodic in its plane, so two bonded atoms may be printed a cell apart.", "the path's start": "C98 6.29 8.74 12.35; C102 8.80 8.74 12.35; C106 11.32 8.74 12.35; C113 7.55 8.27 13.03; C116 7.55 6.87 13.01; C117 10.06 8.26 13.03; C120 10.06 6.87 13.01; O145 8.31 8.91 15.92; O146 9.52 9.09 16.30; O147 10.13 8.08 16.77", "the path's end": "C98 6.29 8.74 12.34; C102 8.81 8.75 12.32; C106 11.32 8.75 12.35; C113 7.57 8.46 13.20; C116 7.53 6.71 13.11; C117 10.06 8.29 13.01; C120 10.05 6.87 13.01; O145 7.58 8.87 14.42; O146 8.42 6.79 15.13; O147 7.49 6.21 14.39"}, "notes_on_the_results": {"doubts": ["In r²SCAN+rVV10 this slab is slightly lower with weak magnetic moments, which may be an artefact of the functional.", "The program warned of the electronic state or energy of the surface before the step (unconfirmed state).", "The program warned of the electronic state or energy of the path's end (unconfirmed state)."]}, "run_times": ["search for the step's paths with the learned potential PET-MAD and D3(BJ) (147 atoms): 6,667 s on 16 vCPUs (Intel Xeon).", "starts for a second search with the learned potential PET-MAD and D3(BJ) (147 atoms): 376 s on 8 vCPUs (AMD EPYC).", "searches for saddles and their ends with a learned potential, and not DFT (147 atoms): 201 s on one shared H100.", "r²SCAN+rVV10 relaxation, with the learned potential PET-MAD choosing the steps, 5 runs (144 to 147 atoms): 88 to 2,210 s each on 16 vCPUs (AMD EPYC, AMD EPYC 9755, Intel Xeon).", "r²SCAN+rVV10 single point, with a search for lower electronic states, 7 runs (144 to 147 atoms): 643 to 1,164 s each on 16 vCPUs (AMD EPYC, AMD EPYC 9755, Intel Xeon, Intel Xeon 6975P-C).", "r²SCAN+rVV10 relaxation of a molecule in the DFT code, with the learned potential PET-MAD choosing the steps, 2 runs (3 atoms): 35 to 133 s each on 8 vCPUs (AMD EPYC).", "r²SCAN+rVV10 single point of a molecule in the DFT code, with a search for lower electronic states, 2 runs (3 atoms): 69 to 90 s each on 8 vCPUs (AMD EPYC).", "r²SCAN+rVV10 search for saddles and their ends in the DFT code, with the learned potential PET-MAD choosing the steps (147 atoms): 6,006 s on 16 vCPUs (Intel Xeon).", "rev-vdW-DF2 single point, with a search for lower electronic states, 3 runs (144 to 147 atoms): 221 to 749 s each on 16 vCPUs (Intel Xeon, Intel Xeon 6975P-C).", "RPBE single point, with a search for lower electronic states, 3 runs (144 to 147 atoms): 119 to 362 s each on 16 vCPUs (AMD EPYC, Intel Xeon Platinum 8375C).", "HSE06-D3(BJ) single point, with a search for lower electronic states, 3 runs (144 to 147 atoms): 28 to 38 s each on one H100.", "ωB97M-V single point, with a search for lower electronic states (147 atoms): 58 s on one H100.", "rev-vdW-DF2 single point of a molecule in the DFT code, with a search for lower electronic states (3 atoms): 36 s on 8 vCPUs (AMD EPYC).", "RPBE single point of a molecule in the DFT code, with a search for lower electronic states (3 atoms): 18 s on 8 vCPUs (AMD EPYC).", "HSE06-D3(BJ) single point of a molecule in the DFT code, with a search for lower electronic states (3 atoms): 30 s on 8 vCPUs (AMD EPYC).", "r²SCAN+rVV10 force constants by finite differences in the DFT code, 2 runs (144 to 147 atoms): 4,871 to 4,956 s each on 16 vCPUs (AMD EPYC, Intel Xeon).", "r²SCAN+rVV10 force constants by finite differences in the DFT code (3 atoms): 182 s on 8 vCPUs (AMD EPYC)."]}